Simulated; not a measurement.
{"formula": "Ba2Rh4BiSb3", "space_group": "P-4m2", "property": "relaxed structure and formation energy", "method": {"name": "r²SCAN", "program": "our DFT code", "known_error": "On compounds other than oxides and halides in our tests, it missed measured formation enthalpies by 0.06 eV per atom and volumes by 1.6% on average. Its competing phases and elements may have used any of our builds. Put on one zero, their energies agreed within 0.13 meV per atom in nine of ten, but about one magnetic run in fifty ended in another state."}, "notes": ["A learned potential took the relaxation's first steps, and DFT finished it. No distortion of lower symmetry was looked for, except any that an order of spins or orbitals brings, so the crystal may be unstable against one.", "The values with spin–orbit coupling rest on a further run, with no atom moved. All the others leave it out. In our tests on six compounds, our DFT code and VASP differed by 0.01 eV per atom on average in the coupling's effect on the formation energy.", "The hull is built from a list of measured and predicted phases of these elements, in the same method. Most of those were relaxed by a learned potential and then loosely by DFT, which in a few left the potential's cell as it was.", "In our tests the cohesive energies of 22 transition metals missed by 0.4 eV per atom on average, and a compound carries its elements' errors in proportion.", "Without spin–orbit coupling, which lowers free atoms of Tl, Pb, Bi and Po, the cohesive energy is too high.", "The states at the Fermi level are averaged over about 0.1 eV.", "A label such as Rh1 counts that element's sites, in the structure's order.", "The formation energy is relative to bcc Ba, fcc Rh, rhombohedral Bi and rhombohedral Sb.", "Our list of phases has no other structure of this formula, so none was compared."], "values": {"formation_energy_eV_per_atom": -0.712, "energy_above_hull_meV_per_atom": 40, "cohesive_energy_eV_per_atom": 4.29, "band_gap_eV": 0.0, "states_at_fermi_level_per_eV_per_atom": 0.68, "unenhanced_sommerfeld_coefficient_mJ_per_K2_per_mol_of_atoms": 1.6, "density_g_per_cm3": 8.85, "volume_Å3_per_atom": 23.66, "magnetic_order": "none", "formation_energy_with_spin_orbit_eV_per_atom": -0.698, "band_gap_with_spin_orbit_eV": 0.0, "states_at_fermi_level_with_spin_orbit_per_eV_per_atom": 0.68, "dimensions_of_bonding": 3, "is_polar": false, "nearest_neighbours_Å": {"Rh–Sb": 2.68, "Rh–Bi": 2.72, "Ba–Rh": 3.52}, "neighbours": {"Ba": "8 Rh (4 at 3.52 and 4 at 3.60 Å), 2 Bi at 3.58 Å and 6 Sb (2 at 3.58 and 4 at 3.60 Å) [1 more Sb at 3.88 Å]", "Rh1 and Rh2": "4 Sb at 2.68 Å, 4 Rh at 3.34 Å and 4 Ba at 3.52 Å", "Rh3": "3 Sb (1 at 2.68 and 2 at 2.72 Å), 2 Bi at 2.72 Å and 4 Ba at 3.60 Å", "Bi": "4 Rh at 2.72 Å, 4 Sb at 3.34 Å and 4 Ba at 3.58 Å", "Sb1": "4 Rh at 2.72 Å, 4 Bi at 3.34 Å and 4 Ba at 3.58 Å [distorted cuboctahedron]", "Sb2": "5 Rh at 2.68 Å and 4 Ba at 3.60 Å [1 more Ba at 3.88 Å]"}, "lowest_mixture_of_other_formulas": [{"formula": "BaRh2Sb2", "space_group": "C2/c", "share_of_atoms": 0.525, "formation_energy_eV_per_atom": -0.821, "structure_is_from": "our own calculations"}, {"formula": "BaRh5Sb3", "space_group": "Cmcm", "share_of_atoms": 0.27, "formation_energy_eV_per_atom": -0.598, "structure_is_from": "Alexandria"}, {"formula": "BaRhBi2", "space_group": "Cmcm", "share_of_atoms": 0.16, "formation_energy_eV_per_atom": -0.667, "structure_is_from": "Alexandria"}, {"formula": "Ba5Bi4", "space_group": "Cmce", "share_of_atoms": 0.045, "formation_energy_eV_per_atom": -1.181, "structure_is_by_analogy": true}], "energy_above_that_mixture_meV_per_atom": 40}, "structure": {"cell": {"a": 4.725, "c": 10.602}, "sites": [["Ba", "2g", 0, 0.5, 0.2468], ["Rh", "1a", 0, 0, 0], ["Rh", "1b", 0.5, 0.5, 0], ["Rh", "2g", 0, 0.5, 0.6274], ["Bi", "1c", 0.5, 0.5, 0.5], ["Sb", "1d", 0, 0, 0.5], ["Sb", "2g", 0, 0.5, 0.8806]], "relaxed_in": "r²SCAN", "before_relaxation": {"source": "a calculated one from the Alexandria database", "space_group": "P-4m2", "cell": {"a": 4.724, "c": 10.815}, "sites": [["Ba", "2g", 0, 0.5, 0.2468], ["Rh", "1a", 0, 0, 0], ["Rh", "1b", 0.5, 0.5, 0], ["Rh", "2g", 0, 0.5, 0.63], ["Bi", "1c", 0.5, 0.5, 0.5], ["Sb", "1d", 0, 0, 0.5], ["Sb", "2g", 0, 0.5, 0.8797]]}}, "notes_on_the_results": {"notes": ["No lower state came from starting with parallel or opposed spins. The first, coarse run had moments, which died in the relaxation."]}, "run_times": {"relaxation_and_ground_state": ["The learned potential PET-MAD, first guess at the structure, which DFT may not use (10 atoms): 15 s on 4 vCPUs (AMD EPYC).", "Our DFT code, r²SCAN single point, 8 runs: from 11 s (10 atoms, 128 k-points, light settings) to 79 s (20 atoms, 64 k-points, spin-polarised, light settings) on 4 vCPUs (AMD EPYC), summing to 4.9 min.", "Our DFT code, r²SCAN single point, 2 runs (20 atoms, 64 k-points, spin-polarised, light settings): 20 to 33 s each on 16 vCPUs (AMD EPYC).", "Our DFT code, r²SCAN relaxation, 3 runs (10 atoms, 4 steps): from 20 s (384 k-points) to 24 s (192 k-points, spin-polarised) on 16 vCPUs (AMD EPYC), summing to 65 s.", "Our DFT code, r²SCAN single point with band energies (10 atoms, 196 k-points, bands at 121 k-points): 24 s on 16 vCPUs (AMD EPYC).", "Our DFT code, r²SCAN single point with density of states (10 atoms, 72 k-points, 576-point k-mesh for the density of states): 26 s on 4 vCPUs (AMD EPYC).", "Our DFT code, r²SCAN+SOC single point with density of states (10 atoms, 72 k-points, 576-point k-mesh for the density of states): 34 s on 16 vCPUs (AMD EPYC).", "Together these used 69 vCPU-minutes."]}}